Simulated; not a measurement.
{"formula": "Ba2SnBiSb", "space_group": "Pmmn", "property": "optical response and colour of a metal", "method": {"name": "r²SCAN+rVV10", "program": "dft", "known_error": "In our tests on 21 metals, its reflectance near 633 nm missed the measured one by 4 percentage points in the median, but by 19 to 28 in copper, TiN and AuAl₂, and in an earlier test by 38 in VN."}, "notes": ["The spectrum is that of independent particles, without local fields or spin–orbit coupling. The free electrons' damping isn't calculated, but taken as 0.1 eV. The transitions between bands are smeared by 0.1 eV, and their lifetimes, which would smooth peaks and dips, are left out.", "A reflectance is a flat surface's at normal incidence, and the colour is that of its mirror reflection in daylight. They and ε are means over polarisations. The film is free-standing and has that mean ε, and the sunlight is AM1.5G. The sphere is far smaller than the wavelength, and a value for a range is a mean over photon energy. The dip is the lowest clear local minimum from 390 to 750 nm, and its place is only rough.", "The lowest plasmon is taken as the first energy at which ε₁ rises through zero with an ε₂ under 2, or under 5 if that zero is sharp. The strongest peak of energy loss can lie far higher. Over 8 eV ε₁ often grazes zero, so the plasmon can be many eV wide, and another zero could have counted. Its energy hasn't been tested against measurement."], "structure": {"origin_choice": 2, "cell": {"a": 4.846, "b": 10.223, "c": 7.413}, "sites": [["Ba", "4e", 0.25, 0.5293, 0.2481], ["Sn", "2a", 0.25, 0.25, 0.5516], ["Bi", "2b", 0.25, 0.75, 0.7095], ["Sb", "2a", 0.25, 0.25, 0.9478]], "relaxed_in": "r²SCAN+rVV10", "starting_structure": "a calculated one from the Alexandria database"}, "values": {"unscreened_plasma_energy_of_free_electrons_eV": 2.92, "least_unscreened_plasma_energy_over_polarisations_eV": 1.58, "polarisation_of_plasmon_and_onset": "along c", "lowest_plasmon_eV": 10.36, "interband_onset_eV": null, "reflectance_percent": {"450 nm": 45, "550 nm": 46, "633 nm": 45, "650 nm": 45}, "permittivity_at_633_nm": {"ε1": 3.7, "ε2": 12}, "dip_in_reflectance": {"wavelength_nm": 400, "reflectance_percent": 43}, "interband_ε2": {"0.5 eV": 11, "0.75 eV": 14, "1 eV": 19, "1.25 eV": 26, "1.5 eV": 18, "2 eV": 12, "3 eV": 11, "5 eV": 6.6}, "colour_CIELAB": {"L*": 73, "a*": -1, "b*": 0, "C*": 1}, "sunlight_absorbed_by_an_opaque_piece_percent": 54, "daylight_through_a_10_nm_film_percent": 34, "width_of_hyperbolic_range_eV": 0.0, "absorption_of_a_small_sphere_in_water_um2_per_um3": {"400 to 700 nm": 15, "700 to 1350 nm": 4.3}, "mean_interband_ε2_from_800_to_2500_nm": 18}, "ground_state": {"method": "r²SCAN+rVV10", "program": "dft", "energy_above_hull_meV_per_atom": 46, "magnetic_order": "none"}, "notes_on_the_results": {"notes": ["The free electrons' plasma energy is 2.92 eV (2.8 along a, 1.6 along b and 3.9 along c). The plasmon is given for light polarised along c, where the crystal conducts best. That polarisation's ε₁ first rises through zero at 0.60 eV, but with an ε₂ of 19 that is too damped to count as a plasmon. The lowest zero that is sharp, or has little loss, is the plasmon at 10.36 eV.", "Up to 8 eV, the mean ε₂ of the transitions between bands has a local peak of 26 at 1.2 eV. For light polarised along c, the ε₂ of the transitions between bands is already over 1 at 0.3 eV, the lowest energy that is looked at, so no onset is given. A clear window, in which it stays under 1 just above the plasmon, is looked for only where the plasmon lies under 5 eV.", "At 633 nm, by axis, ε is 5.6 + 12i along a, 12 + 5.7i along b and −6.2 + 19i along c. Depending on the polarisation, it reflects 41% along a, 33% along b and 60% along c, a contrast of 27 points.", "The absorption of a small sphere of it in water has no strong, clear peak between 0.5 and 5 eV, but rises to 83 μm² per μm³ by 5 eV. The sphere's plasmon needs ε₁ near −3.5 and a small ε₂.", "From 1.33 eV to 5.19 eV, ε₁ is negative for one polarisation and positive for another, and that is the widest of several such stretches. But to count as hyperbolic it has to be larger in size than ε₂ in both, and no such range is 0.05 eV wide. Within that stretch it comes nearest at 1.60 eV, where ε is 3.3 + 14i along a, 11 + 3.2i along b and −14 + 27i along c."]}, "run_times": {"this_property": ["r²SCAN+rVV10 single point with independent-particle optics (10 atoms, 168 k-points, 84-point k-mesh for the optics, 183 bands, k·p interpolation between the k-points): 93 s on 4 vCPUs (AMD EPYC)."]}}